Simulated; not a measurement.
{"formula": "Cd2P6O17", "space_group": "P2_1/c", "property": "point defect", "of": {"defect": "interstitial H"}, "method": {"name": "HSE06 supercell at one k-point, with the atoms held where r²SCAN left them after a search in PBEsol, and corrected for its size", "program": "VASP 6.6.1, with our DFT code for the band gap and the permittivities, and pydefect 0.10.1 for the correction", "known_error": "Hydrogen's levels were 0.09 eV from measured ones on average in eight semiconductors, though in wide gaps it came out deep where a shallow state is also seen."}, "notes": ["Only its likeliest places were calculated, so a lower one may have been missed. Only the nearest neighbours are listed, so longer bonds may be left out.", "The remaining notes are on the crystal's structure and ground state.", "The gap in r²SCAN is typically 20 to 30% too narrow, by our tests."], "caution": "Some of these results are doubtful; see the notes after them.", "structure": {"cell": {"a": 5.518, "b": 18.145, "c": 7.64, "beta": 111.66}, "sites": [["Cd", "4e", 0.4042, 0.0722, 0.6421], ["P", "4e", 0.0064, 0.0299, 0.1948], ["P", "4e", 0.2123, 0.6773, 0.0269], ["P", "4e", 0.2354, 0.6689, 0.4216], ["O", "2a", 0, 0, 0], ["O", "4e", 0.0115, 0.1178, 0.1578], ["O", "4e", 0.0136, 0.1275, 0.5345], ["O", "4e", 0.1019, 0.7402, 0.4605], ["O", "4e", 0.2392, 0.5117, 0.279], ["O", "4e", 0.2654, 0.0113, 0.3423], ["O", "4e", 0.3228, 0.6875, 0.2538], ["O", "4e", 0.442, 0.6651, 0.9751], ["O", "4e", 0.4503, 0.6396, 0.5841]], "relaxed_in": "r²SCAN", "starting_structure": "a measured one from the Crystallography Open Database"}, "values": {"host_band_gap_eV": 6.45, "stable_charges": [1, -1], "transition_levels": [{"charges": "+1/-1", "above_valence_band_eV": 4.11, "below_conduction_band_eV": 2.34}]}, "ground_state": {"method": "r²SCAN", "program": "our DFT code", "energy_above_hull_meV_per_atom": 2, "magnetic_order": "none"}, "notes_on_the_results": {"notes": ["By its imaginary polar vibration the perfect crystal would distort at 0 K, and these numbers are for the undistorted form.", "Charges from +1 to −1 were calculated, in a supercell of 150 atoms whose images lie 10.9 Å apart. There, at one mean-value k-point, away from Γ, VASP relaxed eleven defect structures with PBEsol, and then, with r²SCAN, the best at each charge that the defect held. A relaxation stops, often at its first step in the second functional, once it is predicted to gain under 4 meV more in the first or 8 meV in the second, and that gain is counted. One that runs out of steps may have up to 50 meV left. The size correction (after Kumagai and Oba) uses a static permittivity taken as 4.6 to 8.6 by axis. In our DFT code's perturbation theory with r²SCAN a polar vibration is imaginary, at 31i cm⁻¹, so the crystal has no static permittivity of its own, and that vibration is taken as real and very soft.", "VASP then ran HSE06 on four of the defect's structures and on the perfect cell, with the atoms held. Those are the states that were stable in r²SCAN or might become so, and the hybrid hasn't tested any other charge. The valence-band top is the perfect cell's highest level, moved by r²SCAN's step from its k-point to the true top, and the gap of 6.4 eV is HSE06's by our DFT code.", "As the Fermi level rises through the gap, the defect's charge goes from +1 to −1. (+1/−1) lies 4.11 eV above the valence-band top and 2.34 eV below the conduction-band bottom. It takes more than one electron at once (negative U), and there the charge 0 lies 1.34 eV higher.", "Counting from the valence-band top, the study from r²SCAN's energies, in the same gap, has (+1/−1) at 3.98 eV.", "At a charge of +1, it has 2 O at 1.13 to 1.36 Å. At a charge of −1, it has 1 P at 1.40 Å, and one P atom has moved 1.0 Å towards it.", "HSE06 often makes so wide a gap too narrow, by a few tenths of an eV or, in the widest, by over 2 eV, so levels may lie further from one edge or both than is given, and one just inside the true gap may be missed."]}, "run_times": {"this_property": ["Our DFT code, r²SCAN single point (50 atoms, 16 k-points): 8 s on 16 vCPUs (AMD EPYC).", "Our DFT code, HSE06 single point with band energies (50 atoms, 10 k-points, bands at 3 k-points): 4.5 min on 32 vCPUs (Intel Xeon).", "Our DFT code, r²SCAN single point with band energies (50 atoms, 24 k-points, bands at 4 k-points): 15 s on 16 vCPUs (AMD EPYC).", "Our DFT code, r²SCAN DFPT Γ-point phonons, permittivity and Born charges with their ground state (50 atoms, 16 k-points, further k-points of its own for the field's response): 6.1 min on 16 vCPUs (Intel Xeon).", "pydefect, finite-size charge corrections, 21 runs: 2 to 5 s each on 4 vCPUs (AMD EPYC), summing to 67 s.", "Its runs, timed or not, include those on the perfect crystal, and the semilocal search for the defect's structures."]}}